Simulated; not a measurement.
{"formula": "Rb2TlAsF6", "space_group": "R3", "property": "electric field gradients and quadrupole couplings", "method": {"name": "r²SCAN", "program": "dft", "known_error": "In our tests on 74 crystals, 83 quadrupole couplings of various elements lay typically 10% from the measured ones, and within 25% four times in five, though small ones can be far off."}, "notes": ["The gradients are for atoms at rest. Vzz is the tensor's principal value of largest size. A coupling is the size of eQVzz/h, for the isotope's tabulated quadrupole moment Q (Stone, IAEA, INDC(NDS)-0833, 2021). A site's number counts its element's sites in the structure's order.", "Spin–orbit coupling is left out, which can move the gradients at and beside Tl. In our tests it moved some heavy elements' by next to nothing, and Bi's in Bi₂Se₃ by over half.", "We haven't compared a gradient at Tl with measurement, so the known error doesn't cover it.", "The remaining notes are on the crystal's structure and ground state.", "Without spin–orbit coupling, the gap in r²SCAN of a halide of Tl or Pb is typically about 10% too narrow.", "With spin–orbit coupling a gap in r²SCAN is usually too narrow, so it needn't be nearer the real one than the gap without."], "structure": {"cell": {"a": 6.772, "c": 14.969}, "sites": [["Rb", "3a", 0, 0, 0], ["Rb", "3a", 0, 0, 0.4942], ["Tl", "3a", 0, 0, 0.2506], ["As", "3a", 0, 0, 0.7452], ["F", "9b", 0.023, 0.4149, 0.0194], ["F", "9b", 0.0438, 0.8116, 0.8193]], "relaxed_in": "r²SCAN", "starting_structure": "a calculated one from the Open Quantum Materials Database"}, "values": {"sites": {"Rb1": {"Vzz_1e21_V_per_m2": 3.96, "asymmetry": 0.0, "isotope": "87Rb", "quadrupole_coupling_size_MHz": 12.8, "highest_NQR_line_MHz": 6.39}, "Rb2": {"Vzz_1e21_V_per_m2": -0.165, "asymmetry": 0.0, "isotope": "87Rb", "quadrupole_coupling_size_MHz": 0.532, "highest_NQR_line_MHz": 0.266}, "Tl": {"Vzz_1e21_V_per_m2": -10.8, "asymmetry": 0.0}, "As": {"Vzz_1e21_V_per_m2": -20.6, "asymmetry": 0.0, "Vzz_axis": "along c", "isotope": "75As", "quadrupole_coupling_size_MHz": 155, "highest_NQR_line_MHz": 77.5}, "F1": {"Vzz_1e21_V_per_m2": 4.71, "asymmetry": 0.18}, "F2": {"Vzz_1e21_V_per_m2": 14.4, "asymmetry": 0.05}}}, "ground_state": {"method": "r²SCAN", "program": "dft", "energy_above_hull_meV_per_atom": 59, "magnetic_order": "none"}, "notes_on_the_results": {"notes": ["By Löwdin's projections, As's p orbital along the axis of Vzz holds 0.72 electrons, and the two across it 0.50 each on average. These counts move charge from anions to cations, so they compare only between sites with like neighbours, and to about 0.03 electron. In our tests such counts followed large changes of a gradient, but not always those of about 10%."]}, "run_times": {"this_property": ["r²SCAN single point with electric field gradients (10 atoms, 6×6×6 k-mesh): 26 s on 4 vCPUs (Intel Xeon).", "r²SCAN single point (10 atoms, 6×6×6 k-mesh): 36 s on 4 vCPUs (Intel Xeon).", "Together these used 4.1 vCPU-minutes."]}}